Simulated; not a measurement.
{"formula": "InCrI6", "space_group": "C2", "property": "orbital make-up of the electronic states", "method": {"name": "r²SCAN+U+rVV10 (U = 1 eV on Cr), with Löwdin's projections of the states", "program": "our DFT code", "known_error": "In our tests on eleven compounds of Cr to Ni, VASP's U, which acts on other orbitals than our DFT code's, gave the d states 1 to 9 points more of the valence edge, in one made the lowest empty state another band's, and moved the d states' centre up by up to 0.4 eV and the anion's p down by up to 0.6 in the five where those were compared, while another choice of orbitals often changes a share by 10 to 60% of itself."}, "notes": ["Our DFT code projects the states on free atoms' orbitals, made orthogonal by Löwdin's method, and our own script averages over energy, so counts and shares are approximate.", "A shell's centre is the mean energy of the middle 80% of its filled states, over all its element's atoms, and its marks are the means around their 10% and 90% points. Its count includes its share of the bonds, so a formally empty shell has one too.", "Energies are from the valence-band top, and states are counted down to −17 eV. A shell may have gaps between its marks, so its centre is a mean and needn't be a level. Weight in a distant band can pull a mark far out, and the centre too.", "The U lowers the filled states of the shell that it acts on and raises the empty ones, so these figures depend on its size.", "The shares of the highest filled and the lowest empty state are means over any states that are degenerate with them. Those within 0.3 eV can differ, since a flatter band nearby can outweigh that state.", "The rest of the states lies in shells that aren't named, such as most elements' outer s, or in no orbital, as between the atoms. Most metals' empty p shells aren't projected on, so their neighbours' counts and shares take in part of that weight.", "These states are calculated without spin–orbit coupling, which would split I 5p and In 5p.", "The remaining notes are on the crystal's structure and ground state.", "In our tests on five chlorides and bromides, the gap in r²SCAN with a U was up to 1.5 eV too narrow.", "With spin–orbit coupling a gap in r²SCAN+U+rVV10 is usually too narrow, so it needn't be nearer the real one than the gap without.", "r²SCAN+U+rVV10 can choose the wrong magnetic order, or give one to a crystal that really has none."], "caution": "The crystal's structure or ground state is in some doubt; see the notes after the results.", "structure": {"cell": {"a": 7.109, "b": 12.294, "c": 7.148, "beta": 108.78}, "sites": [["In", "2a", 0, 0, 0], ["Cr", "2a", 0, 0.6666, 0], ["I", "4c", 0.2286, 0.8247, 0.2435], ["I", "4c", 0.2362, 0.6642, 0.7617], ["I", "4c", 0.2383, 0.5116, 0.2412]], "relaxed_in": "r²SCAN+U+rVV10 (U = 1 eV on Cr)", "starting_structure": "a calculated one from the Open Quantum Materials Database"}, "values": {"filled_shells": {"In 5s": {"electrons_per_atom": 1.1, "centre_eV": -5.81, "lower_mark_eV": -11.7, "upper_mark_eV": -3.9}, "In 5p": {"electrons_per_atom": 1.7, "centre_eV": null, "lower_mark_eV": null, "upper_mark_eV": -1.5}, "Cr 3d": {"electrons_per_atom": 4.7, "centre_eV": -2.36, "lower_mark_eV": -3.6, "upper_mark_eV": -1.2}, "I 5p": {"electrons_per_atom": 5.2, "centre_eV": -1.75, "lower_mark_eV": -3.7, "upper_mark_eV": -0.4}}, "shares_within_0.3_eV_of_the_valence_band_top_percent": {"I 5p": 97, "Cr 3d": 2, "the rest": 1}, "shares_within_0.3_eV_of_the_conduction_band_bottom_percent": {"I 5p": 49, "Cr 3d": 46, "In 5s": 1, "In 5p": 1, "the rest": 4}, "shares_of_the_highest_filled_state_percent": {"I 5p": 99, "Cr 3d": 1}, "shares_of_the_lowest_empty_state_percent": {"I 5p": 47, "Cr 3d": 47, "In 5s": 1, "the rest": 4}}, "ground_state": {"method": "r²SCAN+U+rVV10", "program": "our DFT code", "energy_above_hull_meV_per_atom": 7, "magnetic_order": "antiferromagnetic", "kind_of_order_is_decided_in_this_method": false}, "notes_on_the_results": {"notes": ["Part of In 5p lies far down, among the s bands, which pull its lower mark down to −12.2 eV, and can pull its centre too, which comes out at −5.55 eV, so neither is given as a value.", "The remaining notes are on the crystal's structure and ground state.", "The magnetic order is undecided, since the lowest states are too close to rank with confidence. The spins lie 7.1 Å or more apart and hardly couple, so they would be paramagnetic at all but the lowest temperatures.", "The gap depends on the order: in r²SCAN+U+rVV10 and on the same k-points, another state, with a net moment of 3.0 μB per formula unit, has a gap that is 0.16 eV narrower."]}, "run_times": {"this_property": ["Our DFT code, r²SCAN+U+rVV10 single point with density of states (16 atoms, 48 k-points, 320-point k-mesh for the density of states, spin-polarised): 4.4 min on 16 vCPUs (Intel Xeon)."]}}